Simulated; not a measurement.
{"formula": "RbBaCl3", "space_group": "R3c", "property": "Bader charges", "method": {"name": "r²SCAN+rVV10, with Bader's analysis of the density", "program": "our DFT code", "known_error": "In our tests on over 100 crystals, our DFT code's and VASP's mean charges of an element differed by 0.01 e in the median, and by about 0.3 e at most, in perchlorates, where our DFT code's match a calculation with all the electrons."}, "notes": ["A Bader charge is not an oxidation state: in a salt it's usually smaller, and in an alloy it also counts how the atoms share the space.", "Our own script averages the atoms' charges, and gives any maximum of the density on a bond between two like atoms of a non-metal or metalloid to those atoms.", "The remaining notes are on the crystal's structure and ground state.", "The gap of a halide in r²SCAN+rVV10 is typically 25 to 35% too narrow, by our tests."], "structure": {"cell": {"a": 8.094, "c": 19.998}, "sites": [["Rb", "6a", 0, 0, 0], ["Ba", "6a", 0, 0, 0.2205], ["Cl", "18b", 0.0645, 0.3641, 0.287]], "relaxed_in": "r²SCAN+rVV10", "starting_structure": "a calculated one from the Alexandria database"}, "values": {"mean_charges_e": {"Rb": 0.87, "Ba": 1.61, "Cl": -0.83}, "mean_basin_volumes_Å3": {"Rb": 28.5, "Ba": 27.8, "Cl": 39.1}}, "ground_state": {"method": "r²SCAN+rVV10", "program": "our DFT code", "energy_above_hull_meV_per_atom": 88, "magnetic_order": "none"}, "notes_on_the_results": {"notes": ["The basins leave out 8% of the cell, where the density is under 0.001 electrons per bohr³."]}, "run_times": {"this_property": ["Our DFT code, r²SCAN+rVV10 single point with Bader charges (10 atoms, 5×5×5 k-mesh): 40 s on 4 vCPUs (Intel Xeon)."]}}